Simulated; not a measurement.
{"formula": "CaMg", "space_group": "Pm-3m", "property": "relaxed structure and formation energy", "method": {"name": "r²SCAN", "program": "dft", "known_error": "On alloys and other crystals with few anions or none in our tests, it missed measured formation enthalpies by 0.05 eV per atom and volumes by 1.5% on average. Its competing phases and elements may have used any of our builds. Put on one zero, their energies agreed within 0.13 meV per atom in nine of ten, but about one magnetic run in fifty ended in another state."}, "notes": ["A learned potential took the relaxation's first steps, and DFT finished it. No distortion of lower symmetry was looked for, except any that an order of spins or orbitals brings, so the crystal may be unstable against one.", "The hull is built from a list of measured and predicted phases of these elements, in the same method. Most of those were relaxed by a learned potential and then loosely by DFT, which in a few left the potential's cell as it was.", "The states at the Fermi level are averaged over about 0.1 eV.", "The formation energy is relative to fcc Ca and hcp Mg.", "The relaxed crystal is itself among the listed phases, one from the Materials Project."], "values": {"formation_energy_eV_per_atom": -0.081, "energy_above_hull_meV_per_atom": 18, "cohesive_energy_eV_per_atom": 1.98, "band_gap_eV": 0.0, "states_at_fermi_level_per_eV_per_atom": 0.78, "unenhanced_sommerfeld_coefficient_mJ_per_K2_per_mol_of_atoms": 1.84, "density_g_per_cm3": 1.71, "volume_Å3_per_atom": 31.33, "magnetic_order": "none", "dimensions_of_bonding": 3, "is_polar": false, "nearest_neighbours_Å": {"Ca–Mg": 3.44}, "neighbours": {"Ca": "8 Mg at 3.44 Å and 6 Ca at 3.97 Å", "Mg": "8 Ca at 3.44 Å [cube]"}, "shortest_distances_of_other_pairs_Å": {"Mg–Mg": 3.97}, "lowest_mixture_of_other_formulas": [{"formula": "CaMg2", "space_group": "P6_3/mmc", "share_of_atoms": 0.75, "formation_energy_eV_per_atom": -0.131, "structure_is_from": "the Materials Project"}, {"formula": "Ca", "share_of_atoms": 0.25}], "energy_above_that_mixture_meV_per_atom": 18}, "structure": {"cell": {"a": 3.972}, "sites": [["Ca", "1a", 0, 0, 0], ["Mg", "1b", 0.5, 0.5, 0.5]], "relaxed_in": "r²SCAN", "before_relaxation": {"source": "a calculated one from the Materials Project", "space_group": "Pm-3m", "cell": {"a": 3.966}, "sites": [["Ca", "1a", 0, 0, 0], ["Mg", "1b", 0.5, 0.5, 0.5]]}}, "notes_on_the_results": {"notes": ["Another structure of this formula, one from the Materials Project in space group Pmma, lies 1 meV per atom above the crystal, which counts as a tie, and has nearly the same volume.", "No lower state came from starting with parallel or opposed spins."]}, "run_times": {"relaxation_and_ground_state": ["The learned potential PET-MAD, first guess at the structure, which DFT may not use (2 atoms): 20 s on 4 vCPUs (AMD EPYC).", "r²SCAN single point, 7 runs: from 4 s (2 atoms, 128 k-points, spin-polarised) to 6 s (4 atoms, 432 k-points, spin-polarised, light settings) on 4 vCPUs, summing to 33 s.", "r²SCAN relaxation, 2 runs (2 atoms, 4 steps): 8 s (1,458 k-points) and 11 s (3,456 k-points) on 4 vCPUs (Intel Xeon).", "r²SCAN single point with band energies (2 atoms, 686 k-points, bands at 140 k-points): 4 s on 4 vCPUs (Intel Xeon 6975P-C).", "Together these used 5.1 vCPU-minutes."]}}